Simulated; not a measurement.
{"reaction": "SiCl3(acac) → SiCl3 + acac", "what": "Loss of acac from (acetylacetonato)trichlorosilane as a radical, in the gas", "ligands": {"acac": "acetylacetonato"}, "about": "Each species is calculated as one uncharged molecule in vacuum, in its lowest form found, whatever its form in a real solid, liquid or vapour. Molecules are chosen to fill series, and some have never been made.", "series": ["Loss of acac from MCl3(acac) as a radical, in the gas", "Loss of X from SiCl3X as a radical, in the gas", "Loss of acac from Si(acac)Z3 as a radical, in the gas"], "method": {"program": "The DFT code, in Gaussian basis sets, with all electrons and scalar relativity (X2C).", "structures": "Shapes, conformers and spins were searched with the learned potential OrbMol-v2. The lowest few of each spin were then relaxed in PBE0-D3(BJ), which also gave the harmonic vibrations. That used x2c-TZVPPall on C and H, and the energies' basis on other atoms.", "energies": "Single points on those structures, each with a search for lower electronic states, in x2c-TZVPPall (quadruple zeta from K on) with added diffuse functions, and with no counterpoise correction. Open shells are unrestricted, and so is a singlet where that lowers it. Each species has the spin that is lowest in ωB97M-V, which is the main method. ωB97M(2) is a double hybrid.", "CCSD(T)": "On restricted Hartree–Fock orbitals, in x2c-TZVPPall, plus MP2's change on going to x2c-QZVPPall with added diffuse functions. Hf to Hg instead have cc-pwCVTZ-PP and cc-pwCVQZ-PP, with core potentials. The valence is correlated, with any shells just under it, and the rest is frozen. It isn't extrapolated to a complete basis.", "thermal_terms": "An ideal gas at 1 bar, of rigid rotors with PBE0-D3(BJ)'s unscaled harmonic vibrations. The entropy of modes under about 100 cm⁻¹ is damped by Grimme's formula. Only one conformer counts, so entropies and free energies of floppy molecules are rough. All the methods share these terms, and the spin–orbit shift.", "charges_and_bond_orders": "Intrinsic charges and spin populations come from the DFT code's own form of intrinsic atomic orbitals, and bond orders are Wiberg–Mayer indices in similar orbitals.", "spin_orbit_coupling": "Only degenerate radicals' first-order lowering is counted, from their PBE0 orbitals, or for a free atom from the DFT code's built-in PBE atom."}, "check_against_measurements": "This reaction counts as unchecked, as the check had too few cases like it. On 36 measured main-group bond enthalpies (nearly all to H, halogens or alkyls, and none of them to Ga or In), ωB97M-V is off by a mean of 10 kJ/mol (3.1%), and passes the marks that were set beforehand.", "check_of_the_search": "Of 139 random reactions that were searched again, with 2.5 times the effort and other random starts, 0 of 263 species and 2 of 32 saddles came out over 4 kJ/mol lower. The largest fall in a barrier was 41 kJ/mol (13%). The reaction enthalpies moved by a mean of 0.1 kJ/mol (0.04%). That leaves out 1 whose repeat hadn't ended.", "products_less_reactants": {"enthalpy_at_298_K_kJ_per_mol": {"ωB97M-V": 410.7, "PBE0-D3(BJ)": 387.6, "r²SCAN-D4": 382.2, "ωB97M(2)": 410.4, "CCSD(T)": 402.9}, "agreement": "The 5 values agree on its sign. They span 28 kJ/mol, or 7% of ωB97M-V's.", "its_parts_kJ_per_mol": {"ωB97M-V electronic energy": 423.2, "spin–orbit shift": 0.0, "PBE0-D3(BJ) zero-point energy": -15.4, "heating to 298 K": 2.8}, "PBE0-D3(BJ)_entropy_at_298_K_J_per_mol_K": 212, "ωB97M-V_Gibbs_energy_at_1_bar_kJ_per_mol": {"298 K": 348, "500 K": 303, "700 K": 260}, "D3(BJ)_dispersion's_part_of_PBE0's_value_kJ_per_mol": 18.3}, "the_broken_bond_in_PBE0-D3(BJ)": {"ligand": "acac", "binds": "by 2 of its 2 possible donor atoms", "distances_Å": {"Si–O": [1.719, 1.869]}, "sum_of_those_bonds'_orders": 1.02, "ligand's_intrinsic_charge_e": -0.27, "ligand's_Bader_charge_e": -0.81, "electronic_energy_to_part_the_unrelaxed_fragments_kJ_per_mol": 499, "their_relaxation_afterwards_kJ_per_mol": {"the rest": -44, "the ligand": -55}}, "ceilings_on_the_rate": {"method": "A rough ceiling, as no path was searched: the equilibrium constant, times the rate at which the two products would rejoin if every collision of hard spheres 5 Å across did so, and at most kT/h. A barrier to rejoining, a change of spin or the need to line up makes the real rate lower, perhaps by powers of ten. It's the forward rate alone, in the high-pressure limit, so a small molecule at a reactor's pressure can be far slower, and a surface far faster. The rates aren't checked against measurements, and an error of 10 kJ/mol changes one 8-fold at 300 °C. The methods share their entropies, whose error can be tenfold too, and isn't in the spread.", "200 °C": {"log10_of_the_rate_per_s": {"ωB97M-V": -24.4, "PBE0-D3(BJ)": -21.9, "r²SCAN-D4": -21.3, "ωB97M(2)": -24.4, "CCSD(T)": -23.6}, "spread_across_methods_in_powers_of_ten": 3.1, "in_ωB97M-V": {"set_by": "the products' parting", "ΔH_kJ_per_mol": 410, "log10_of_the_prefactor_of_exp(−ΔH/RT)_per_s": 20.8}}, "300 °C": {"log10_of_the_rate_per_s": {"ωB97M-V": -16.5, "PBE0-D3(BJ)": -14.4, "r²SCAN-D4": -13.9, "ωB97M(2)": -16.5, "CCSD(T)": -15.8}, "spread_across_methods_in_powers_of_ten": 2.6, "in_ωB97M-V": {"set_by": "the products' parting", "ΔH_kJ_per_mol": 409, "log10_of_the_prefactor_of_exp(−ΔH/RT)_per_s": 20.7}}, "400 °C": {"log10_of_the_rate_per_s": {"ωB97M-V": -11.0, "PBE0-D3(BJ)": -9.2, "r²SCAN-D4": -8.8, "ωB97M(2)": -11.0, "CCSD(T)": -10.4}, "spread_across_methods_in_powers_of_ten": 2.2, "in_ωB97M-V": {"set_by": "the products' parting", "ΔH_kJ_per_mol": 408, "log10_of_the_prefactor_of_exp(−ΔH/RT)_per_s": 20.7}}}, "species": [{"species": "SiCl3(acac)", "name": "(acetylacetonato)trichlorosilane", "formula": "C5H7Cl3O2Si", "spin": "singlet", "starts_relaxed": {"by the learned potential": 24, "by DFT, until clearly higher": 1}, "in_PBE0-D3(BJ)": {"bonds_to_the_centre": [{"ligand": "Cl", "count": 1, "distances_Å": {"Si–Cl": 2.116}, "bond_order": 0.76, "relaxed_force_constant_N_per_m": 197, "ligand's_intrinsic_charge_e": -0.39}, {"ligand": "Cl", "count": 2, "distances_Å": {"Si–Cl": 2.064}, "bond_order": 0.85, "relaxed_force_constant_N_per_m": 238, "ligand's_intrinsic_charge_e": -0.33}, {"ligand": "acac", "count": 1, "binds": "by 2 of its 2 possible donor atoms", "distances_Å": {"Si–O": [1.719, 1.869]}, "sum_of_those_bonds'_orders": 1.02, "ligand's_intrinsic_charge_e": -0.27}], "angles_degrees": {"Cl–Si–Cl": [95, 122], "Cl–Si–O": [85, 86, 89, 117, 120, 178], "O–Si–O": [89]}, "centre's_charge_e": {"intrinsic": 1.32, "Bader": 3.08}, "dipole_moment_D": 8.14, "highest_filled_level_eV": -7.68, "orbital_gap_eV": 5.03, "zero_point_energy_kJ_per_mol": 314.2, "entropy_at_298_K_J_per_mol_K": 482, "strongest_harmonic_infrared_bands_[cm⁻¹,km/mol]": [[474, 108], [527, 176], [599, 216], [1597, 645], [1665, 456]], "atoms_Å": "Si 0.000 0.000 0.000; Cl 2.107 -0.184 0.057; Cl -0.083 0.494 -2.002; Cl -0.104 1.430 1.498; C -0.684 -3.632 1.571; C -1.097 -2.306 1.053; O -0.133 -1.645 0.481; C -2.379 -1.832 1.150; C -2.722 -0.622 0.528; C -4.123 -0.128 0.503; O -1.866 0.103 -0.050; H -1.513 -4.165 2.030; H -0.272 -4.223 0.750; H 0.120 -3.496 2.297; H -3.137 -2.426 1.635; H -4.377 0.193 -0.507; H -4.831 -0.876 0.853; H -4.185 0.755 1.146"}}, {"species": "SiCl3", "name": "silicon trichloride", "formula": "Cl3Si", "spin": "doublet", "⟨S²⟩_in_ωB97M-V": 0.752, "starts_relaxed": {"by the learned potential": 16, "by DFT, until clearly higher": 3}, "in_PBE0-D3(BJ)": {"bonds_to_the_centre": [{"ligand": "Cl", "count": 3, "distances_Å": {"Si–Cl": 2.043}, "bond_order": 0.97, "relaxed_force_constant_N_per_m": 277, "ligand's_intrinsic_charge_e": -0.28}], "angles_degrees": {"Cl–Si–Cl": [109]}, "centre's_charge_e": {"intrinsic": 0.83, "Bader": 2.2}, "centre's_intrinsic_spin_population": 0.73, "dipole_moment_D": 0.56, "highest_filled_level_eV": -7.11, "orbital_gap_eV": 3.62, "zero_point_energy_kJ_per_mol": 13.2, "entropy_at_298_K_J_per_mol_K": 320, "strongest_harmonic_infrared_bands_[cm⁻¹,km/mol]": [[162, 2], [237, 5], [470, 19], [586, 336]], "atoms_Å": "Si 0.000 0.000 0.000; Cl 1.492 -1.090 -0.872; Cl 0.584 1.951 0.158; Cl -0.384 -0.747 1.862"}}, {"species": "acac", "name": "the neutral radical of the acetylacetonato ligand", "formula": "C5H7O2", "smiles": "CC(=O)C=C(C)[O]", "spin": "doublet", "⟨S²⟩_in_ωB97M-V": 0.77}], "run_times": ["search over shapes, conformers and spins, with the learned potential OrbMol-v2, 3 runs (4 to 18 atoms): 11 to 95 s each on 4 vCPUs (AMD EPYC).", "PBE0-D3(BJ) relaxations and vibrations, in the DFT code (18 atoms): 255 s on 8 vCPUs (AMD EPYC).", "single points in four functionals, with PBE0's charges and bond orders, in the DFT code (18 atoms): 133 s on 8 vCPUs (AMD EPYC).", "PBE0-D3(BJ) relaxations and vibrations, in the DFT code, 2 runs (4 to 14 atoms): 62 to 69 s each on 4 vCPUs (AMD EPYC).", "single points in four functionals, with PBE0's charges and bond orders, in the DFT code, 2 runs (4 to 14 atoms): 15 to 60 s each on 4 vCPUs (AMD EPYC).", "CCSD(T) in a triple-zeta basis, and MP2 in a quadruple-zeta one, in the DFT code (18 atoms): 482 s on 32 vCPUs (AMD EPYC).", "CCSD(T) in a triple-zeta basis, and MP2 in a quadruple-zeta one, in the DFT code (4 atoms): 19 s on 8 vCPUs (AMD EPYC).", "CCSD(T) in a triple-zeta basis, and MP2 in a quadruple-zeta one, in the DFT code (14 atoms): 330 s on 16 vCPUs (AMD EPYC).", "PBE0-D3(BJ) single points of the two unrelaxed fragments, in the DFT code (14 atoms): 13 s on 8 vCPUs (AMD EPYC)."]}